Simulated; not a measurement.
{"formula": "Ca2CoRhN2", "space_group": "Pmmm", "property": "orbital make-up of the electronic states", "method": {"name": "r²SCAN, with Löwdin's projections of the states", "program": "our DFT code", "known_error": "In our tests on 61 crystals, our DFT code and VASP agreed within 0.05 eV on a centre and 1 point on a share nine times in ten, but another choice of orbitals often changes a share by 10 to 60% of itself, and typically moves a centre by 0.1 eV, or by 0.3 for an early metal's d and 0.7 for a metal's p."}, "notes": ["Our DFT code projects the states on free atoms' orbitals, made orthogonal by Löwdin's method, and our own script averages over energy, so counts and shares are approximate.", "A shell's centre is the mean energy of the middle 80% of its filled states, over all its element's atoms, and its marks are the means around their 10% and 90% points. Its count includes its share of the bonds, so a formally empty shell has one too.", "What a shell has below the lowest energy that is counted, as in the 2s bands of N, O and F, is left out, so its count can be short.", "Energies are from the Fermi level, and states are counted down to −12 eV. A shell may have gaps between its marks, so its centre is a mean and needn't be a level. Weight in a distant band can pull a mark far out, and the centre too.", "Densities of states are of both spins, and are converged to about 5%, except beside narrow peaks and in dips. Those at the Fermi level are averaged over about 0.1 eV, so beside a steep edge they take in its tail.", "The rest of the states lies in shells that aren't named, such as most elements' outer s, or in no orbital, as between the atoms. Most metals' empty p shells aren't projected on, so their neighbours' counts and shares take in part of that weight.", "The empty d shell of Ca is projected on for the shares, and not for the counts.", "The d shell of Ca is wide enough to take in part of the neighbours' states, so its weight at the Fermi level can be too high.", "The remaining notes are on the crystal's structure and ground state.", "r²SCAN can give a metal moments that are too large, or that the real one lacks, and can choose the wrong order."], "caution": "The crystal's structure or ground state is in some doubt; see the notes after the results.", "values": {"filled_shells": {"Co 3d": {"electrons_per_atom": 7.6, "centre_eV": -2.44, "lower_mark_eV": -5.2, "upper_mark_eV": -0.8}, "Rh 4d": {"electrons_per_atom": 8.0, "centre_eV": -2.6, "lower_mark_eV": -5.7, "upper_mark_eV": -1.0}, "N 2p": {"electrons_per_atom": 4.4, "centre_eV": -4.34, "lower_mark_eV": -6.4, "upper_mark_eV": -1.8}}, "states_at_the_fermi_level_per_eV_per_atom": 0.32, "mean_states_per_eV_per_atom_in_ranges_from_the_fermi_level": {"−1.5 to 0 eV": 0.55, "−0.3 to 0 eV": 0.31, "0 to 0.3 eV": 0.31, "0 to 1.5 eV": 0.44}, "shares_at_the_fermi_level_percent": {"Co 3d": 34, "Rh 4d": 32, "N 2p": 15, "Ca 3d": 11, "the rest": 7}, "states_at_the_fermi_level_per_eV_per_atom_of_its_element": {"Ca 3d": 0.11, "Co 3d": 0.65, "Rh 4d": 0.62, "N 2p": 0.14}}, "structure": {"cell": {"a": 3.557, "b": 3.74, "c": 7.014}, "sites": [["Ca", "2q", 0, 0, 0.2493], ["Co", "1f", 0.5, 0.5, 0], ["Rh", "1h", 0.5, 0.5, 0.5], ["N", "1d", 0.5, 0, 0.5], ["N", "1e", 0, 0.5, 0]], "relaxed_in": "r²SCAN", "starting_structure": "a calculated one from the Open Quantum Materials Database"}, "ground_state": {"method": "r²SCAN", "program": "our DFT code", "energy_above_hull_meV_per_atom": 1, "magnetic_order": "antiferromagnetic"}, "notes_on_the_results": {"notes": ["Within 1.5 eV of the Fermi level the density of states, per eV and atom and averaged over about 0.1 eV, is highest (1.18) at −1.05 eV. Within 1.5 eV of the Fermi level it is lowest (0.29) at +0.15 eV.", "The remaining notes are on the crystal's structure and ground state.", "Without a U, r²SCAN may turn an insulating nitride with moments into a metal: in our tests HSE06 opened a gap of over 0.3 eV in 12 of 40 such metals."]}, "run_times": {"this_property": ["Our DFT code, r²SCAN single point with density of states, 2 runs (12 atoms, 245 k-points, 1,690-point k-mesh for the density of states, spin-polarised): 38 to 40 s each on 16 vCPUs (AMD EPYC).", "Of these, the runs added for the analysis of the shells (methods run: r²SCAN) used 11 vCPU-minutes.", "Of these, the runs added for the analysis of the Fermi level (methods run: r²SCAN) used 10 vCPU-minutes.", "A calculation may also rest on runs that weren't added for it."]}}